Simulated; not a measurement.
{"formula": "Tl3NiCl6", "space_group": "P2_1/c", "property": "electric field gradients and quadrupole couplings", "method": {"name": "r²SCAN+U+rVV10 (U = 2.4 eV on Ni)", "program": "our DFT code", "known_error": "In our tests on 74 crystals, none a known magnet or with a U, 83 quadrupole couplings lay typically 10% from the measured ones, but small ones can be far off, and in four salts with nearly degenerate d orbitals Fe's Mössbauer splittings were mostly 1.6 to 3 times too large."}, "notes": ["The gradients are for atoms at rest. Vzz is the tensor's principal value of largest size. A coupling is the size of eQVzz/h, for the isotope's tabulated quadrupole moment Q (Stone, IAEA, INDC(NDS)-0833, 2021). A site's number counts its element's sites in the structure's order.", "Spin–orbit coupling is left out, which can move the gradients at and beside Tl. In our tests it moved some heavy elements' by next to nothing, and Bi's in Bi₂Se₃ by over half.", "The gradient at Ni is less sure than the known error says. In our repeats of gradients over 0.3 × 10²¹ V/m² that passed our other checks, our DFT code's and VASP's sizes differed by over a quarter at 17 of 48 sites of Ni and 12 of 44 of Ir, against 4% of all others.", "We haven't compared a gradient at Tl1 and Tl2 with measurement, so the known error doesn't cover it.", "The gradients are those of the magnetic state, whose order, uneven filling of the orbitals or slight distortion can give a site a gradient or an asymmetry that the structure's symmetry forbids. Where it makes a site's atoms differ, the largest is given. An NQR line leaves out the hyperfine field of that order, which would split it.", "The remaining notes are on the crystal's structure and ground state.", "r²SCAN+U+rVV10 can choose the wrong magnetic order, or give one to a crystal that really has none."], "caution": "Some of these results are doubtful; see the notes after them.", "structure": {"cell": {"a": 7.057, "b": 7.228, "c": 12.408, "beta": 124.72}, "sites": [["Tl", "2a", 0, 0, 0], ["Tl", "4e", 0.2647, 0.0539, 0.7513], ["Ni", "2d", 0.5, 0, 0.5], ["Cl", "4e", 0.2092, 0.0026, 0.2685], ["Cl", "4e", 0.254, 0.687, 0.0299], ["Cl", "4e", 0.3418, 0.2262, 0.0285]], "relaxed_in": "r²SCAN+U+rVV10 (U = 2.4 eV on Ni)", "starting_structure": "a calculated one from the Alexandria database"}, "values": {"sites": {"Tl1": {"Vzz_1e21_V_per_m2": -1.35, "asymmetry": 0.36}, "Tl2": {"Vzz_1e21_V_per_m2": 3.78, "asymmetry": 0.92}, "Ni": {"Vzz_1e21_V_per_m2": -0.23, "asymmetry": 0.49, "isotope": "61Ni", "quadrupole_coupling_size_MHz": 0.893, "highest_NQR_line_MHz": 0.464}, "Cl1": {"Vzz_1e21_V_per_m2": 13.5, "asymmetry": 0.13, "Vzz_axis": "towards a neighbouring Ni", "isotope": "35Cl", "quadrupole_coupling_size_MHz": 26.7, "highest_NQR_line_MHz": 13.4}, "Cl2": {"Vzz_1e21_V_per_m2": 13.2, "asymmetry": 0.04, "Vzz_axis": "at 13° to its shortest bond (to Ni)", "isotope": "35Cl", "quadrupole_coupling_size_MHz": 26.0, "highest_NQR_line_MHz": 13.0}, "Cl3": {"Vzz_1e21_V_per_m2": 13.6, "asymmetry": 0.0, "Vzz_axis": "towards a neighbouring Ni", "isotope": "35Cl", "quadrupole_coupling_size_MHz": 26.9, "highest_NQR_line_MHz": 13.4}}}, "ground_state": {"method": "r²SCAN+U+rVV10", "program": "our DFT code", "energy_above_hull_meV_per_atom": 67, "magnetic_order": "ferromagnetic"}, "notes_on_the_results": {"notes": ["By Löwdin's projections, Cl1's p orbital along the axis of Vzz holds 1.69 electrons, and the two across it 1.88 each on average; Cl2's p orbital along the axis of Vzz holds 1.69 electrons, and the two across it 1.88 each on average; Cl3's p orbital along the axis of Vzz holds 1.69 electrons, and the two across it 1.88 each on average. These counts move charge from anions to cations, so they compare only between sites with like neighbours, and to about 0.03 electron. In our tests an imbalance of under 0.2 electron followed the gradient poorly.", "At Tl1, Tl2 and Ni, a coarser mesh of k-points may change the gradient by up to a quarter, or by 0.04 × 10²¹ V/m² where it is small.", "Where the asymmetry is near 1, Vzz's sign and axis say little.", "The remaining notes are on the crystal's structure and ground state.", "The electrons with a U may settle in several states, and this is the lowest that a search found in this cell.", "The crystal comes out as a metal with its U, which suits insulators: a U favours moments, and an order of charges or orbitals that would open a gap can be missed."]}, "run_times": {"this_property": ["Our DFT code, r²SCAN+U+rVV10 single point with electric field gradients, 2 runs (20 atoms, spin-polarised): 2.5 min (200 k-points) and 3.8 min (378 k-points) on 16 vCPUs (Intel Xeon).", "Our DFT code, r²SCAN+U+rVV10 single point (20 atoms, 200 k-points, spin-polarised): 2.4 min on 16 vCPUs (Intel Xeon).", "Together these used 2.3 vCPU-hours."]}}